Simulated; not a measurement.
{"subject": "A step of wet etching: the W–O bond of WO₂(OH)–OWO₂OH, attacked in water by HF, with 4 further water molecules", "context": "The cluster is a free molecule that stands for one site of WO₃, as on the metal in an oxidising bath, with no lattice to hold it. A metal starts with at most four neighbours here, fewer than it has in many solids, and so may react far more easily than its film. Its levels include its uptake of water, which is taken to be fast, so they aren't like for like with a nonmetal's. It can take up only the case's own few waters, which it shares with any second metal, so it may still have too few. The etchant is met in dilute HF. Clusters and etchants are crossed systematically, so this needn't be a workable etch, and one step's rate isn't a film's etch rate.", "cluster_smiles": "[O]=[W](=[O])([OH])[O:2][W:1](=[O])(=[O])[OH]", "etchant_smiles": "[FH:3]", "numbered_atoms": "1 is the centre, 2 leaves it, and 3 or an atom like it attacks. Protons on N, O, S and halogens are free to move, so the names are of the starting forms.", "total_charge": 0, "method": {"search": "A learned potential (OrbMol-v2), with a correction for the solvent that we fitted to DFT, searched at random for the complexes, intermediates and saddles, with protons passing directly or by way of the other molecules. It kept only paths on which the named etchant breaks the named bond, though a water may bind the centre too, and which leave the cluster's other bonds whole. So an attack by another of the molecules, on another bond or on a capping group may be faster. It also left out structures with a further bridge to a metal, which can be much lower. Most of that search ran on a quicker network that we taught to copy the potential, which then refined the lowest. A second search tried more of the waters on each metal, and other ways of sharing them and their protons, at the minima and saddles of the likelier paths, and a third did so again at those that then seemed to decide the barrier. DFT converged those that seemed clearly lower, and ωB97M-V chose among them. B3LYP-D4 binds each of a metal's ligands about 10 kJ/mol more weakly than ωB97M-V. That, and its liking for H₃O⁺, were then allowed for in choosing those forms, the paths and the side wells. All structures are closed shells, so no path by way of radicals, or of the solid's own electrons and holes, was searched.", "structures_and_vibrations": "B3LYP-D4 in PySCF, in a C-PCM continuum of water with SMD's radii (but at least 2 Å for metals), then converged the lowest candidates, followed each saddle downhill to both its ends by relaxations in short steps, and gave the vibrations, by differences of its forces. Its basis is def2-SVP on H to F, and def2-TZVP on heavier atoms without the main groups' f functions, with diffuse functions on N, chalcogens and halogens. Every structure, vibration and energy here is from DFT or beyond. ", "energies": "Final energies are single points by PySCF, in the def2-TZVPD basis with density fitting, in SMD's continuum of water at 25 °C, with SMD18's radii for Br and I and at least 2 Å for each metal. Elements past Kr have def2's scalar-relativistic core potentials, and there is no other relativity, no spin–orbit coupling and no counterpoise correction. The second continuum is C-PCM, with 1.2 times the van der Waals radii (1.32 Å for H, and at least 2.4 Å for metals) and no surface tensions. The values in a vacuum are on the same structures. There most ions with two or more negative charges don't bind their last electrons, which only the basis holds in. CCSD(T) is a composite estimate of its basis limit in a vacuum, with ωB97M-V's solvation energy added: Hartree–Fock in quadruple zeta, MP2's correlation extrapolated from triple and quadruple zeta (both by PySCF), and Psi4's DLPNO-CCSD(T) less its local MP2 in triple zeta, with its normal cut-offs, but for a tight one on pairs and looser ones on triples. The bases are jun-cc-pV(n+d)Z for H, B to F and Al to Cl, cc-pwCVnZ for the d block, and aug-cc-pwCVnZ less its highest diffuse shell for the heavier p block, with core potentials from Cu on. The d block's outer cores and the heavier p block's d shells are correlated, and other cores are frozen. On 14 small reactions of ours, the local approximation was 0.014 eV (0.6% of their mean size) from canonical CCSD(T) on average, and at most 0.04 eV (3%), and bound every complex a little too weakly.", "charges_and_bond_orders": "Charges, Wiberg's bond orders (both in intrinsic atomic orbitals) and frontier levels are ωB97M-V's in SMD. Atoms are numbered by their lines in that point's own structure, and angles are in degrees.", "free_energies": "A free energy adds to each method's energy the zero-point and thermal terms of a rigid rotor and harmonic oscillator, with Grimme's free-rotor entropy for soft modes, at 1 mol/L. Each state is the lowest arrangement that was found for it, with no symmetry number or entropy of conformers, so values are for one bond. Changes of conformer and of hydrogen bonds, the moves of protons away from an intermediate's centre or within the reactants' and products' complexes, and a metal's uptake of water are all taken to be fast.", "barriers_and_rates": "The barrier is the largest rise in free energy along the path, from the separate reactants, their complex, or any intermediate that is reached before that rise's top. B3LYP-D4, with estimated thermal terms, judges which minima off the path are so reached. But where such a minimum seemed deep enough to raise the barrier, and its way in lay within about 30 kJ/mol of that top, ωB97M-V at 25 °C settles it for all methods. Every method's barrier is along the path that is lowest by ωB97M-V, which needn't be its own lowest. Rates are Eyring's, with no tunnelling or recrossing. The continuum is that of pure water at 25 °C at every temperature, which is a rough stand-in for a hot or concentrated bath, and its own entropy is counted in the energy. Bringing molecules together costs a gas's entropy here, so a barrier from the separate reactants probably grows too fast with temperature, by roughly 15 kJ/mol in 100 K, and these rates give no reliable activation energy."}, "known_errors": "These calculations missed their check against measurements, in every method. On 31 measured rates of molecules in water, ωB97M-V's barriers are 13 kJ/mol (17%) off on average, which is over a hundredfold in rate. It orders 49 of 53 clearly different pairs of molecules' rates rightly, but its differences are about as far off as the measured ones are large. Against 19 etch rates of Si, Ge and their compounds, each taken as one site's barrier, it's 27 kJ/mol (30%) off, and orders only 16 of 21 clear pairs rightly, so it doesn't predict selectivities. Its 22 activation energies are 30 kJ/mol (51%) too low on average. No molecule tested an oxidation, fluoride's attack on Si, or any bond of Si or Ge but Si–O, and nothing tested HfO₂, ZrO₂, a low-k film or any III–V compound but AlN. For metals, ωB97M-V's barriers are 15 kJ/mol (29%) too low on average for eight exchanges on dissolved Al and Ga. Against nine etch rates of metals' oxides they are 44 (54%) too low, and order only 8 of 14 clear pairs rightly. In our own tests, three new searches in place of the one, with an earlier and less thorough way of following them up, moved 102 barriers by 4 kJ/mol (6%) on average, 13 of them by over 10, and by at most 26. Converging and vibrating the structures again in a triple-zeta basis on every atom moved 21 smaller cases' barriers by 1.2 kJ/mol (1.4%) on average, and by at most 4. The forces leave out the grid's response. Adding it, on a finer grid, moved 34 structures' free energies by 0.3 kJ/mol on average (0.4% of a typical barrier), and by at most 3.", "separate_reactants": {"about": "The zero of every level is the cluster alone at 1 mol/L, and the etchant together with its waters at 1 mol/L, each in the continuum. Its metal has taken up no more water there, so the other levels include any that it then binds.", "cluster": {"centre": "W6", "centre's_charge": 2.16, "centre's_neighbours": [{"atoms": "W6–O5", "group": "O(W), which leaves", "length_ang": 1.892, "bond_order": 0.8, "charge": -0.81, "hydrogen_bonds_accepted": 0}, {"atoms": "W6–O7", "group": "OH", "length_ang": 1.877, "bond_order": 0.91, "charge": -0.78, "hydrogen_bonds_accepted": 0, "angle_from_the_leaving_atom": 113}, {"atoms": "W6–O8", "group": "O", "length_ang": 1.726, "bond_order": 1.68, "charge": -0.71, "hydrogen_bonds_accepted": 0, "angle_from_the_leaving_atom": 110}, {"atoms": "W6–O9", "group": "O", "length_ang": 1.725, "bond_order": 1.69, "charge": -0.71, "hydrogen_bonds_accepted": 0, "angle_from_the_leaving_atom": 109}], "highest_filled_eV": -11.31, "lowest_empty_eV": 0.129, "imaginary_modes_counted_as_real_per_cm": ["20i"]}, "etchant_with_its_waters": {"molecules": "HF + 4 H₂O", "highest_filled_eV": -11.544, "imaginary_modes_counted_as_real_per_cm": ["13i"]}}, "mechanism": "binding first: the metal takes a new group, beside its waters or in place of one, and the bond breaks afterwards", "lowest_path_found": [{"point": "the reactants' complex", "molecules": "W₂H₁₀O₁₁ + HF", "free_energy_at_25_C_kJ_per_mol": {"ωB97M-V": -38.3, "PBE0-D3(BJ)": -19.8, "r²SCAN-D4": -44.2, "LC-ωPBE-D3(BJ)": -37.4, "ωB97M-V in C-PCM": -74.7}, "energy_without_thermal_terms_by_ωB97M-V_kJ_per_mol": -121.4, "centre": "W6", "centre's_charge": 2.08, "centre's_neighbours": [{"atoms": "W6–O5", "group": "O(W), which leaves", "length_ang": 1.898, "bond_order": 0.81, "charge": -0.82, "hydrogen_bonds_accepted": 0}, {"atoms": "W6–O7", "group": "O", "length_ang": 1.731, "bond_order": 1.7, "charge": -0.69, "hydrogen_bonds_accepted": 0, "angle_from_the_leaving_atom": 101}, {"atoms": "W6–O8", "group": "OH", "length_ang": 1.932, "bond_order": 0.79, "charge": -0.82, "hydrogen_bonds_accepted": 0, "angle_from_the_leaving_atom": 152}, {"atoms": "W6–O9", "group": "O", "length_ang": 1.776, "bond_order": 1.39, "charge": -0.75, "hydrogen_bonds_accepted": 1, "angle_from_the_leaving_atom": 96}, {"atoms": "W6–O13", "group": "OH₂", "length_ang": 2.28, "bond_order": 0.26, "charge": -0.72, "hydrogen_bonds_accepted": 0, "angle_from_the_leaving_atom": 78}, {"atoms": "W6–O14", "group": "OH₂", "length_ang": 2.348, "bond_order": 0.21, "charge": -0.75, "hydrogen_bonds_accepted": 0, "angle_from_the_leaving_atom": 81}]}, {"point": "saddle 1", "what": "Between the two ends of its descents, W6–F10 forms, H16 moves from F10 to O13 and H22 moves from O13 to O7.", "unstable_mode_per_cm": "90i", "that_mode_mostly_changes": ["O13–H16", "F10–H16", "W6–F10"], "free_energy_at_25_C_kJ_per_mol": {"ωB97M-V": -22.6, "PBE0-D3(BJ)": -1.9, "r²SCAN-D4": -30.6, "LC-ωPBE-D3(BJ)": -19.5, "ωB97M-V in C-PCM": -53.3}, "energy_without_thermal_terms_by_ωB97M-V_kJ_per_mol": -102.4, "centre": "W6", "centre's_charge": 2.06, "centre's_neighbours": [{"atoms": "W6–O5", "group": "O(W), which leaves", "length_ang": 1.907, "bond_order": 0.78, "charge": -0.84, "hydrogen_bonds_accepted": 0}, {"atoms": "W6–O7", "group": "O", "length_ang": 1.747, "bond_order": 1.59, "charge": -0.75, "hydrogen_bonds_accepted": 0, "angle_from_the_leaving_atom": 98}, {"atoms": "W6–O8", "group": "OH", "length_ang": 1.933, "bond_order": 0.77, "charge": -0.84, "hydrogen_bonds_accepted": 0, "angle_from_the_leaving_atom": 146}, {"atoms": "W6–O9", "group": "O", "length_ang": 1.73, "bond_order": 1.69, "charge": -0.7, "hydrogen_bonds_accepted": 0, "angle_from_the_leaving_atom": 104}, {"atoms": "W6–F10", "group": "FH", "length_ang": 2.465, "bond_order": 0.12, "charge": -0.55, "hydrogen_bonds_accepted": 1, "angle_from_the_leaving_atom": 77}, {"atoms": "W6–O12", "group": "OH₂", "length_ang": 2.324, "bond_order": 0.23, "charge": -0.74, "hydrogen_bonds_accepted": 0, "angle_from_the_leaving_atom": 78}], "other_changing_bonds": [{"atoms": "F10–H16", "length_ang": 1.121, "bond_order": 0.42}, {"atoms": "O13–H16", "length_ang": 1.237, "bond_order": 0.39}]}, {"point": "intermediate 1", "what": "an intermediate with the bond whole, and a new group other than water on the metal", "molecules": "W₂H₉O₁₀F + H₂O", "free_energy_at_25_C_kJ_per_mol": {"ωB97M-V": -72.7, "PBE0-D3(BJ)": -48.2, "r²SCAN-D4": -73.6, "LC-ωPBE-D3(BJ)": -70.7, "ωB97M-V in C-PCM": -105.9}, "energy_without_thermal_terms_by_ωB97M-V_kJ_per_mol": -164.1, "centre": "W6", "centre's_charge": 2.1, "centre's_neighbours": [{"atoms": "W6–O5", "group": "O(W), which leaves", "length_ang": 1.884, "bond_order": 0.85, "charge": -0.83, "hydrogen_bonds_accepted": 0}, {"atoms": "W6–O7", "group": "O", "length_ang": 1.734, "bond_order": 1.67, "charge": -0.71, "hydrogen_bonds_accepted": 0, "angle_from_the_leaving_atom": 101}, {"atoms": "W6–O8", "group": "O", "length_ang": 1.748, "bond_order": 1.58, "charge": -0.73, "hydrogen_bonds_accepted": 1, "angle_from_the_leaving_atom": 99}, {"atoms": "W6–O9", "group": "OH₂", "length_ang": 2.337, "bond_order": 0.21, "charge": -0.74, "hydrogen_bonds_accepted": 0, "angle_from_the_leaving_atom": 83}, {"atoms": "W6–F10", "group": "F", "length_ang": 1.94, "bond_order": 0.57, "charge": -0.58, "hydrogen_bonds_accepted": 0, "angle_from_the_leaving_atom": 151}, {"atoms": "W6–O13", "group": "OH₂", "length_ang": 2.279, "bond_order": 0.25, "charge": -0.74, "hydrogen_bonds_accepted": 0, "angle_from_the_leaving_atom": 80}]}, {"point": "saddle 2", "what": "Between the two ends of its descents, W6–O5 breaks.", "unstable_mode_per_cm": "55i", "that_mode_mostly_changes": ["O5–W6"], "free_energy_at_25_C_kJ_per_mol": {"ωB97M-V": -16.1, "PBE0-D3(BJ)": 2.3, "r²SCAN-D4": -20.3, "LC-ωPBE-D3(BJ)": -15.5, "ωB97M-V in C-PCM": -48.4}, "energy_without_thermal_terms_by_ωB97M-V_kJ_per_mol": -100.0, "centre": "W6", "centre's_charge": 2.14, "centre's_neighbours": [{"atoms": "W6–O5", "group": "O(W), which leaves", "length_ang": 3.251, "bond_order": 0, "charge": -0.71, "hydrogen_bonds_accepted": 1}, {"atoms": "W6–O7", "group": "OH₂", "length_ang": 2.167, "bond_order": 0.36, "charge": -0.71, "hydrogen_bonds_accepted": 0, "angle_from_the_leaving_atom": 76}, {"atoms": "W6–O8", "group": "O", "length_ang": 1.722, "bond_order": 1.73, "charge": -0.68, "hydrogen_bonds_accepted": 0, "angle_from_the_leaving_atom": 173}, {"atoms": "W6–O9", "group": "O", "length_ang": 1.753, "bond_order": 1.51, "charge": -0.74, "hydrogen_bonds_accepted": 1, "angle_from_the_leaving_atom": 73}, {"atoms": "W6–F10", "group": "F", "length_ang": 1.952, "bond_order": 0.55, "charge": -0.59, "hydrogen_bonds_accepted": 0, "angle_from_the_leaving_atom": 68}, {"atoms": "W6–O13", "group": "OH", "length_ang": 1.876, "bond_order": 0.94, "charge": -0.79, "hydrogen_bonds_accepted": 0, "angle_from_the_leaving_atom": 84}]}, {"point": "the products' complex", "molecules": "WH₆O₆ + WH₅O₅F", "free_energy_at_25_C_kJ_per_mol": {"ωB97M-V": -49.3, "PBE0-D3(BJ)": -22.1, "r²SCAN-D4": -47.4, "LC-ωPBE-D3(BJ)": -48.1, "ωB97M-V in C-PCM": -84.9}, "energy_without_thermal_terms_by_ωB97M-V_kJ_per_mol": -133.1, "centre": "W6", "centre's_charge": 2.11, "centre's_neighbours": [{"atoms": "W6–O5", "group": "OH₂(W), which leaves", "length_ang": 6.311, "bond_order": 0, "charge": -0.73, "hydrogen_bonds_accepted": 0}, {"atoms": "W6–O7", "group": "O", "length_ang": 1.73, "bond_order": 1.7, "charge": -0.7, "hydrogen_bonds_accepted": 0}, {"atoms": "W6–O8", "group": "O", "length_ang": 1.735, "bond_order": 1.67, "charge": -0.71, "hydrogen_bonds_accepted": 0}, {"atoms": "W6–O9", "group": "OH", "length_ang": 1.953, "bond_order": 0.71, "charge": -0.81, "hydrogen_bonds_accepted": 1}, {"atoms": "W6–F10", "group": "F", "length_ang": 1.936, "bond_order": 0.58, "charge": -0.57, "hydrogen_bonds_accepted": 0}, {"atoms": "W6–O13", "group": "OH₂", "length_ang": 2.256, "bond_order": 0.26, "charge": -0.74, "hydrogen_bonds_accepted": 0}, {"atoms": "W6–O14", "group": "OH₂", "length_ang": 2.298, "bond_order": 0.23, "charge": -0.74, "hydrogen_bonds_accepted": 0}]}], "barrier": {"at_25_C_kJ_per_mol": {"ωB97M-V": 56.6, "PBE0-D3(BJ)": 50.4, "r²SCAN-D4": 53.3, "LC-ωPBE-D3(BJ)": 55.2, "ωB97M-V in C-PCM": 57.5}, "range_over_the_methods_kJ_per_mol": 7.1, "that_range_as_percent_of_ωB97M-V's_barrier": 13, "by_ωB97M-V_it_runs": "from intermediate 1 to saddle 2", "its_parts_by_ωB97M-V_kJ_per_mol": {"energy_in_a_vacuum": -9.2, "the_continuum": 73.2, "zero_point_energy": -7.5, "thermal_enthalpy": -1.6, "minus_T_times_entropy": 1.6}, "the_same_rise_by_the_structures'_B3LYP-D4_kJ_per_mol": 55.2}, "rates": [{"celsius": 25, "barrier_by_ωB97M-V_kJ_per_mol": 56.6, "log10_of_the_rate_per_second_with_1_mol_per_L_of_etchant": {"ωB97M-V": 2.9, "PBE0-D3(BJ)": 4.0, "r²SCAN-D4": 3.5, "LC-ωPBE-D3(BJ)": 3.1, "ωB97M-V in C-PCM": 2.7}}, {"celsius": 80, "barrier_by_ωB97M-V_kJ_per_mol": 57.2, "log10_of_the_rate_per_second_with_1_mol_per_L_of_etchant": {"ωB97M-V": 4.4, "PBE0-D3(BJ)": 5.3, "r²SCAN-D4": 4.9, "LC-ωPBE-D3(BJ)": 4.6, "ωB97M-V in C-PCM": 4.3}}], "other_minima": [{"point": "intermediate 2", "what": "an intermediate with the bond whole, and a new group other than water on the metal", "molecules": "W₂H₉O₁₀F + H₂O", "free_energy_at_25_C_kJ_per_mol": {"ωB97M-V": -44.0, "PBE0-D3(BJ)": -17.3, "r²SCAN-D4": -42.3, "LC-ωPBE-D3(BJ)": -43.9, "ωB97M-V in C-PCM": -71.0}, "energy_without_thermal_terms_by_ωB97M-V_kJ_per_mol": -137.3, "centre": "W6", "centre's_charge": 2.13, "centre's_neighbours": [{"atoms": "W6–O5", "group": "OH(W), which leaves", "length_ang": 1.985, "bond_order": 0.63, "charge": -0.81, "hydrogen_bonds_accepted": 0}, {"atoms": "W6–O7", "group": "O", "length_ang": 1.74, "bond_order": 1.63, "charge": -0.68, "hydrogen_bonds_accepted": 1, "angle_from_the_leaving_atom": 94}, {"atoms": "W6–O8", "group": "O", "length_ang": 1.726, "bond_order": 1.73, "charge": -0.67, "hydrogen_bonds_accepted": 0, "angle_from_the_leaving_atom": 99}, {"atoms": "W6–O9", "group": "OH₂", "length_ang": 2.274, "bond_order": 0.25, "charge": -0.75, "hydrogen_bonds_accepted": 0, "angle_from_the_leaving_atom": 81}, {"atoms": "W6–F10", "group": "F", "length_ang": 1.919, "bond_order": 0.62, "charge": -0.55, "hydrogen_bonds_accepted": 0, "angle_from_the_leaving_atom": 155}, {"atoms": "W6–O13", "group": "OH₂", "length_ang": 2.254, "bond_order": 0.27, "charge": -0.74, "hydrogen_bonds_accepted": 0, "angle_from_the_leaving_atom": 81}]}], "ways_into_side_wells": [{"from": "intermediate 1", "to": "intermediate 2", "point": "saddle 3", "what": "Between the two ends of its descents, H21 moves from O14 to O5.", "unstable_mode_per_cm": "760i", "that_mode_mostly_changes": ["O5–H21", "O14–H21"], "free_energy_at_25_C_kJ_per_mol": {"ωB97M-V": -22.6, "PBE0-D3(BJ)": -10.2, "r²SCAN-D4": -32.2, "LC-ωPBE-D3(BJ)": -25.8, "ωB97M-V in C-PCM": -41.5}, "energy_without_thermal_terms_by_ωB97M-V_kJ_per_mol": -101.9, "centre": "W6", "centre's_charge": 2.1, "centre's_neighbours": [{"atoms": "W6–O5", "group": "OH(W), which leaves", "length_ang": 1.937, "bond_order": 0.73, "charge": -0.86, "hydrogen_bonds_accepted": 0}, {"atoms": "W6–O7", "group": "O", "length_ang": 1.732, "bond_order": 1.69, "charge": -0.7, "hydrogen_bonds_accepted": 0, "angle_from_the_leaving_atom": 97}, {"atoms": "W6–O8", "group": "O", "length_ang": 1.736, "bond_order": 1.66, "charge": -0.72, "hydrogen_bonds_accepted": 0, "angle_from_the_leaving_atom": 101}, {"atoms": "W6–O9", "group": "OH₂", "length_ang": 2.287, "bond_order": 0.25, "charge": -0.74, "hydrogen_bonds_accepted": 0, "angle_from_the_leaving_atom": 79}, {"atoms": "W6–F10", "group": "F", "length_ang": 1.935, "bond_order": 0.59, "charge": -0.57, "hydrogen_bonds_accepted": 0, "angle_from_the_leaving_atom": 152}, {"atoms": "W6–O13", "group": "OH₂", "length_ang": 2.329, "bond_order": 0.22, "charge": -0.75, "hydrogen_bonds_accepted": 0, "angle_from_the_leaving_atom": 85}], "other_changing_bonds": [{"atoms": "O5–H21", "length_ang": 1.206, "bond_order": 0.41}, {"atoms": "O14–H21", "length_ang": 1.214, "bond_order": 0.41}]}], "net_reaction": {"about": "That bond's reaction with the neutral reagent, between separate molecules in the continuum with no explicit water, each at 1 mol/L but for water, which is pure. Against eight measured equilibria, ωB97M-V's net reactions are 28 kJ/mol (109%) too favourable for the four in which HF replaces a borate's OH, and 6 (47%) off on average for the rest. Against the NBS tables (Wagman et al., J. Phys. Chem. Ref. Data 11, Suppl. 2, 1982), ωB97M-V in SMD hydrates a lone HF 14 kJ/mol (43%) too weakly, and a water 4 kJ/mol (16%) too strongly, which by itself makes the side with HF too high.", "smiles": "F + [O]=[W](=[O])([OH])[O][W](=[O])(=[O])[OH] >> [O]=[W](=[O])([OH])[F] + [O]=[W](=[O])([OH])[OH]", "free_energy_at_25_C_kJ_per_mol": {"ωB97M-V": -12.1, "PBE0-D3(BJ)": -7.8, "r²SCAN-D4": -14.9, "LC-ωPBE-D3(BJ)": -10.4, "CCSD(T)": 1.3, "ωB97M-V in C-PCM": -11.5}, "energy_without_thermal_terms_by_ωB97M-V_kJ_per_mol": -3.3}, "other_saddles_or_held_points": {"about": "These are the structures' own B3LYP-D4 energies, with no thermal terms, above the reactants' complex. None is on the paths above.", "list": [{"between": ["the products' complex", "an intermediate with the bond whole, and a new group other than water on the metal"], "is_a_saddle": true, "energy_kJ_per_mol": 19.6, "changing_bonds_ang": ["O–W 3.52"]}, {"between": ["the products' complex", "intermediate 2"], "is_a_saddle": true, "energy_kJ_per_mol": 23.5, "changing_bonds_ang": ["O–W 3.35"]}, {"between": ["the reactants' complex", "an intermediate with the bond whole, and a new group other than water on the metal"], "is_a_saddle": true, "energy_kJ_per_mol": 29.2, "changing_bonds_ang": ["W–F 2.73"]}, {"between": ["intermediate 1", "an intermediate with the bond whole, and a new group other than water on the metal"], "is_a_saddle": true, "energy_kJ_per_mol": 32.8, "changing_bonds_ang": ["W–F 2.34", "F–H 1.11", "O–H 1.24"]}, {"between": ["intermediate 2", "an intermediate with the bond whole, and a new group other than water on the metal"], "is_a_saddle": true, "energy_kJ_per_mol": 34.3, "changing_bonds_ang": ["O–H 2.32", "O–H 1.73"]}]}, "starts_in_the_search": 9557, "series": ["MO₂(OH)–OMO₂OH, in which what changes is the element M", "WO₂(OH)–OWO₂OH with each etchant"], "structures_ang": {"the separate cluster": ["O -0.228 2.588 -0.839", "W -0.956 1.049 -1.123", "O -0.570 0.574 -2.736", "O -2.811 1.260 -0.918", "O -0.239 -0.227 0.076", "W 1.154 -0.671 1.278", "O 2.332 -1.953 0.576", "O 2.083 0.738 1.639", "O 0.449 -1.233 2.748", "H -3.438 0.774 -1.482", "H 2.223 -2.899 0.780"], "the reactants' complex": ["O 1.965 -2.036 -1.923", "W 1.083 -0.577 -1.630", "O 2.307 0.590 -1.171", "O 0.784 -0.120 -3.485", "O 0.445 -0.899 0.152", "W 0.261 -0.677 2.028", "O 1.243 -1.976 2.614", "O 0.336 0.388 3.639", "O -1.393 -1.315 2.139", "F -2.729 -1.560 0.131", "O -0.417 1.328 -1.376", "O -0.982 -1.470 -1.945", "O 2.069 0.636 1.574", "O -0.702 1.345 1.323", "H 0.275 0.673 -3.716", "H -2.202 -1.458 0.990", "H -0.031 2.161 -1.698", "H -1.625 -1.487 -1.196", "H -1.272 1.241 -1.832", "H -1.471 -1.220 -2.745", "H 2.090 1.513 1.989", "H 2.270 0.763 0.614", "H -0.679 1.422 0.337", "H 0.011 1.302 3.608", "H -1.633 1.435 1.581"], "saddle 1": ["O 3.337 0.246 1.033", "W 1.985 0.790 0.094", "O 1.609 2.374 0.739", "O 2.997 1.260 -1.490", "O 0.552 -0.147 0.967", "W -1.098 -0.328 1.904", "O -1.292 -2.053 1.709", "O -2.951 0.216 1.988", "O -0.648 -0.142 3.564", "F -1.802 -0.253 -0.456", "O 0.261 1.175 -1.465", "O -0.985 1.973 1.600", "O -0.791 -2.284 -1.062", "O 1.902 -1.228 -1.051", "H 2.577 1.745 -2.217", "H -1.376 -1.219 -0.831", "H 0.420 0.810 -2.351", "H -0.120 2.316 1.272", "H -0.587 0.779 -1.170", "H -1.677 2.378 1.053", "H -1.217 -2.820 -1.754", "H -0.876 -2.769 -0.214", "H 1.017 -1.642 -1.130", "H -3.508 0.021 1.217", "H 2.272 -1.198 -1.948"], "intermediate 1": ["O 2.318 1.386 -1.336", "W 1.105 0.240 -1.815", "O 1.971 -0.950 -2.736", "O 0.314 1.312 -3.221", "O 0.928 -0.759 -0.157", "W 0.064 -2.050 0.907", "O 1.393 -3.082 1.328", "O -0.769 -2.926 -0.356", "O -1.702 -0.524 0.788", "F -1.090 -2.531 2.391", "O -0.490 1.483 -0.579", "O -0.865 -0.928 -2.288", "O 0.640 -0.533 2.506", "O 0.738 2.058 1.717", "H -0.293 0.879 -3.841", "H -2.012 -0.182 1.641", "H -0.885 2.228 -1.059", "H -0.976 -1.731 -1.725", "H -1.451 0.266 0.251", "H -0.068 1.847 0.247", "H -1.679 -0.413 -2.169", "H 0.676 0.425 2.241", "H 0.147 -0.574 3.342", "H 1.649 2.371 1.585", "H 0.337 2.688 2.339"], "saddle 2": ["O 2.654 -1.627 -0.807", "W 1.043 -1.001 -0.900", "O -1.035 -0.193 -1.473", "O 1.448 0.931 -1.033", "O 0.465 -0.975 0.746", "W -0.863 1.692 2.047", "O 0.827 2.460 0.929", "O -1.389 3.207 2.672", "O -1.572 1.508 0.454", "F 0.690 1.075 3.055", "O 1.201 -0.668 -3.201", "O 0.218 -2.603 -1.596", "O -1.915 0.476 3.013", "O -1.932 -1.859 1.802", "H 2.239 1.197 -1.526", "H -2.013 -0.453 2.631", "H 1.093 1.885 0.126", "H -0.739 -2.565 -1.760", "H -1.088 0.234 -2.343", "H 1.850 -0.022 -3.527", "H 1.339 -1.479 -3.719", "H -1.310 0.491 -0.797", "H -1.786 -2.629 2.375", "H -1.060 -1.679 1.382", "H 1.636 2.599 1.451"], "the products' complex": ["O 1.953 1.475 2.675", "W 0.574 0.950 1.773", "O 0.525 1.996 0.373", "O 1.335 -0.605 0.840", "O 0.180 -0.783 3.290", "W -0.372 -0.640 -2.995", "O 0.143 -2.140 -3.688", "O -1.884 -0.301 -3.774", "O -1.024 -1.350 -1.296", "F 0.753 0.525 -4.055", "O -1.358 -0.016 0.970", "O -0.755 1.736 2.939", "O 1.505 -0.407 -1.765", "O -0.725 1.358 -1.917", "H 1.994 -1.149 1.298", "H -0.621 -2.183 -1.005", "H -1.776 -0.647 1.577", "H -1.689 1.650 2.692", "H 0.044 -0.491 4.207", "H -1.251 -0.496 0.098", "H 0.834 -1.501 3.329", "H 2.067 0.360 -1.959", "H 1.458 -0.495 -0.764", "H -0.252 1.580 -1.071", "H -1.660 1.574 -1.773"], "intermediate 2": ["O 1.237 0.999 -3.367", "W 1.051 0.040 -1.938", "O 0.720 -1.558 -2.529", "O -0.805 0.660 -1.514", "O 0.614 -0.854 0.171", "W 0.399 -0.241 2.047", "O 1.646 0.964 1.912", "O 1.146 -1.569 2.860", "O -1.099 1.145 1.045", "F -0.560 0.475 3.547", "O 1.532 1.916 -0.659", "O 2.880 -0.266 -1.400", "O -1.502 -1.433 1.832", "O -2.538 -1.290 -0.578", "H -1.160 1.330 -2.119", "H -0.999 2.080 1.282", "H 0.836 2.593 -0.699", "H 3.421 0.498 -1.145", "H -1.040 1.085 0.045", "H 1.656 1.721 0.301", "H 0.293 -1.756 0.006", "H -1.932 -1.421 0.915", "H -1.417 -2.365 2.090", "H -2.431 -2.115 -1.077", "H -1.949 -0.638 -1.027"], "saddle 3": ["O 0.937 0.442 -3.466", "W 0.219 -0.204 -2.028", "O -1.414 -0.599 -2.484", "O 0.231 1.521 -1.067", "O 0.042 -0.797 0.050", "W -1.283 -0.921 1.458", "O -0.181 -0.974 2.793", "O -1.804 -2.568 1.290", "O -1.067 1.346 1.243", "F -2.810 -0.238 2.430", "O 2.600 1.749 0.450", "O 1.305 -1.789 -2.031", "O -2.822 -0.372 -0.201", "O 2.266 -0.771 1.001", "H 0.236 2.306 -1.640", "H -1.881 1.871 1.295", "H 3.344 1.969 -0.133", "H 1.149 -2.413 -1.302", "H -0.624 1.576 0.381", "H -3.631 -0.906 -0.150", "H 1.147 -0.818 0.532", "H -2.465 -0.496 -1.114", "H 1.802 1.778 -0.124", "H 2.172 -0.886 1.962", "H 2.531 0.195 0.853"]}, "run_times": ["search by a learned potential (OrbMol-v2) plus a model of solvation (25 atoms): 685 s on 32 vCPUs (Intel Xeon).", "convergence of saddles, with the descents to their ends, by B3LYP-D4 in C-PCM water, in PySCF, 15 runs (25 atoms): 360 to 1,675 s each on 16 vCPUs (AMD EPYC, Intel Xeon).", "relaxation of the lowest candidates by B3LYP-D4 in C-PCM water, in PySCF, 9 runs (25 atoms): 259 to 677 s each on 16 vCPUs (AMD EPYC, Intel Xeon).", "search by a learned potential (OrbMol-v2) plus a model of solvation, 5 runs (11 to 25 atoms): 97 to 1,970 s each on 16 vCPUs (AMD EPYC, Intel Xeon).", "vibrations by B3LYP-D4 in C-PCM water, in PySCF, 11 runs (25 atoms): 536 to 1,173 s each on 32 vCPUs (AMD EPYC, Intel Xeon).", "def2-TZVPD single points in PySCF, in four functionals in SMD water, and in ωB97M-V also in C-PCM and a vacuum, 19 runs (25 atoms): 786 to 1,276 s each on 8 vCPUs (AMD EPYC, Intel Xeon).", "relaxation of the lowest candidates by B3LYP-D4 in C-PCM water, in PySCF (11 atoms): 675 s on 8 vCPUs (Intel Xeon).", "vibrations by B3LYP-D4 in C-PCM water, in PySCF (11 atoms): 156 s on 16 vCPUs (AMD EPYC).", "relaxation of the lowest candidates by B3LYP-D4 in C-PCM water, in PySCF, 5 runs (2 to 14 atoms): 12 to 144 s each on 4 vCPUs (AMD EPYC).", "vibrations by B3LYP-D4 in C-PCM water, in PySCF, 5 runs (2 to 14 atoms): 7 to 233 s each on 4 vCPUs (AMD EPYC).", "def2-TZVPD single points in PySCF, in four functionals in SMD water, and in ωB97M-V also in C-PCM and a vacuum, 6 runs (2 to 14 atoms): 11 to 511 s each on 4 vCPUs (AMD EPYC).", "search by a learned potential (OrbMol-v2) plus a model of solvation, 3 runs (2 to 7 atoms): 11 to 144 s each on 4 vCPUs (AMD EPYC)."]}